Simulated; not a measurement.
{"formula": "CaLaAgIn", "space_group": "F-43m", "property": "orbital make-up of the electronic states", "method": {"name": "r²SCAN, with Löwdin's projections of the states", "program": "our DFT code", "known_error": "In our tests on 61 crystals, our DFT code and VASP agreed within 0.05 eV on a centre and 1 point on a share nine times in ten, but another choice of orbitals often changes a share by 10 to 60% of itself, and typically moves a centre by 0.1 eV, or by 0.3 for an early metal's d and 0.7 for a metal's p."}, "notes": ["Our DFT code projects the states on free atoms' orbitals, made orthogonal by Löwdin's method, and our own script averages over energy, so counts and shares are approximate.", "A shell's centre is the mean energy of the middle 80% of its filled states, over all its element's atoms, and its marks are the means around their 10% and 90% points. Its count includes its share of the bonds, so a formally empty shell has one too.", "Energies are from the Fermi level, and states are counted down to −12 eV, or −17 for La 5d, In 5s and In 5p. A shell may have gaps between its marks, so its centre is a mean and needn't be a level. Weight in a distant band can pull a mark far out, and the centre too.", "Densities of states are of both spins, and are converged to about 5%, except beside narrow peaks and in dips. Those at the Fermi level are averaged over about 0.1 eV, so beside a steep edge they take in its tail.", "The rest of the states lies in shells that aren't named, such as most elements' outer s, or in no orbital, as between the atoms. Most metals' empty p shells aren't projected on, so their neighbours' counts and shares take in part of that weight.", "The empty d shell of Ca is projected on for the shares, and not for the counts.", "The d shells of Ca and La are wide enough to take in part of the neighbours' states, so their weight in the filled states and at the Fermi level can be too high.", "The f shell of La is empty in the free atom, so its count is mixed in from other states, and its weight in the filled states and at the Fermi level depends much on the projection.", "These states are calculated without spin–orbit coupling, which would split In 5p."], "values": {"filled_shells": {"La 5d": {"electrons_per_atom": 2.4, "centre_eV": -1.68, "lower_mark_eV": -4.9, "upper_mark_eV": -0.3}, "La 4f": {"electrons_per_atom": 0.1, "centre_eV": -1.1, "lower_mark_eV": -4.5, "upper_mark_eV": -0.1}, "Ag 4d": {"electrons_per_atom": 9.8, "centre_eV": -4.68, "lower_mark_eV": -4.8, "upper_mark_eV": -4.5}, "In 5s": {"electrons_per_atom": 1.4, "centre_eV": -5.3, "lower_mark_eV": -6.0, "upper_mark_eV": -3.3}, "In 5p": {"electrons_per_atom": 2.7, "centre_eV": -1.19, "lower_mark_eV": -3.2, "upper_mark_eV": -0.2}}, "states_at_the_fermi_level_per_eV_per_atom": 0.68, "mean_states_per_eV_per_atom_in_ranges_from_the_fermi_level": {"−1.5 to 0 eV": 0.72, "−0.3 to 0 eV": 0.65, "0 to 0.3 eV": 0.49, "0 to 1.5 eV": 0.61}, "shares_at_the_fermi_level_percent": {"In 5p": 36, "La 5d": 30, "Ca 3d": 15, "La 4f": 5, "Ag 4d": 3, "In 5s": 1, "the rest": 11}, "states_at_the_fermi_level_per_eV_per_atom_of_its_element": {"Ca 3d": 0.42, "La 5d": 0.81, "La 4f": 0.12, "Ag 4d": 0.07, "In 5s": 0.024, "In 5p": 0.98}}, "structure": {"cell": {"a": 7.678}, "sites": [["Ca", "4a", 0, 0, 0], ["La", "4b", 0.5, 0.5, 0.5], ["Ag", "4c", 0.25, 0.25, 0.25], ["In", "4d", 0.75, 0.75, 0.75]], "relaxed_in": "r²SCAN", "starting_structure": "a calculated one from the Alexandria database"}, "ground_state": {"method": "r²SCAN", "program": "our DFT code", "energy_above_hull_meV_per_atom": 15, "magnetic_order": "none"}, "notes_on_the_results": {"notes": ["Within 1.5 eV of the Fermi level the density of states, per eV and atom and averaged over about 0.1 eV, is highest (1.03) at +0.95 eV. Within 1.5 eV of the Fermi level it is lowest (0.27) at +0.40 eV."]}, "run_times": {"this_property": ["Our DFT code, r²SCAN single point with density of states, 2 runs (4 atoms, 8×8×8 k-mesh, 15×15×15 k-mesh for the density of states): 25 to 28 s each on 4 vCPUs (AMD EPYC).", "Of these, the runs added for the analysis of the shells (methods run: r²SCAN) used 1.9 vCPU-minutes.", "Of these, the runs added for the analysis of the Fermi level (methods run: r²SCAN) used 1.7 vCPU-minutes.", "A calculation may also rest on runs that weren't added for it."]}}